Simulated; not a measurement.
{"series": "Responses to fields and strains: AlN with n La on cation sites, in a cell of 48 formula units, as a film at -2% strain", "what_changes": "the number n", "about": "These values are gathered from the members' own records, and the series may have further members that aren't given here. A pair of members is compared in the methods that have both. The methods disagree on it if two put it in opposite orders, each by more than any stated margin, and it's otherwise too close to tell if one is within that margin. Signs are counted likewise. A percentage is null where the mean size is within the margin. Agreement between methods doesn't show that they're right.", "quantities": [{"quantity": "the wurtzite phase's static permittivity along c", "methods_and_checks": ["DFT, for one domain at 0 K, from structures that the learned potential PET-MAD proposed. Each functional has its own relaxations. Against measurements, the static permittivity of stress-free cells in r²SCAN+rVV10 had errors of −35 to +15% (9 values) in AlN and its alloys."], "members": [{"member": "n = 0 (Al48N48)", "r²SCAN+rVV10": 8.81, "r²SCAN": 8.84, "PBEsol": 9.41, "LDA": 9.16}, {"member": "n = 4 (Al44La4N48)", "r²SCAN+rVV10": 11.02, "r²SCAN": 11.05, "PBEsol": 11.78, "LDA": 11.54}, {"member": "n = 8 (Al40La8N48)", "r²SCAN+rVV10": 12.98, "r²SCAN": 13.07, "PBEsol": 13.84, "LDA": 13.57}, {"member": "n = 16 (Al32La16N48)", "r²SCAN+rVV10": 17.64, "r²SCAN": 17.81, "PBEsol": 18.51, "LDA": 18.28}], "agreement": {"margin": 0.05, "all methods": {"on_each_member's_sign": {"agree": 4, "disagree": 0}, "on_each_pair's_order": {"agree": 6, "disagree": 0}}, "r²SCAN against r²SCAN+rVV10": {"on_each_member's_sign": {"agree": 4, "disagree": 0}, "on_each_pair's_order": {"agree": 6, "disagree": 0}, "mean_difference": 0.08, "mean_absolute_difference_as_percent_of_the_mean_size": 0.6, "mean_absolute_difference_in_changes_between_members_as_percent_of_their_mean_size": 1.7}, "PBEsol against r²SCAN+rVV10": {"on_each_member's_sign": {"agree": 4, "disagree": 0}, "on_each_pair's_order": {"agree": 6, "disagree": 0}, "mean_difference": 0.772, "mean_absolute_difference_as_percent_of_the_mean_size": 6.1, "mean_absolute_difference_in_changes_between_members_as_percent_of_their_mean_size": 3.2}, "LDA against r²SCAN+rVV10": {"on_each_member's_sign": {"agree": 4, "disagree": 0}, "on_each_pair's_order": {"agree": 6, "disagree": 0}, "mean_difference": 0.525, "mean_absolute_difference_as_percent_of_the_mean_size": 4.2, "mean_absolute_difference_in_changes_between_members_as_percent_of_their_mean_size": 3.3}}}, {"quantity": "the wurtzite phase's e33, in C/m²", "methods_and_checks": ["DFT, for one domain at 0 K, from structures that the learned potential PET-MAD proposed. Each functional has its own relaxations. Against measurements, the constants e of stress-free cells in r²SCAN+rVV10 had errors of −13 to +24% (14 values) in AlN and its alloys."], "members": [{"member": "n = 0 (Al48N48)", "r²SCAN+rVV10": 1.18, "r²SCAN": 1.13, "PBEsol": 1.24, "LDA": 1.3}, {"member": "n = 4 (Al44La4N48)", "r²SCAN+rVV10": 1.16, "r²SCAN": 1.11, "PBEsol": 1.25, "LDA": 1.32}, {"member": "n = 8 (Al40La8N48)", "r²SCAN+rVV10": 0.88, "r²SCAN": 0.82, "PBEsol": 1.02, "LDA": 1.08}, {"member": "n = 16 (Al32La16N48)", "r²SCAN+rVV10": 0.76, "r²SCAN": 0.66, "PBEsol": 0.88, "LDA": 0.96}], "agreement": {"margin": 0.015, "all methods": {"on_each_member's_sign": {"agree": 4, "disagree": 0}, "on_each_pair's_order": {"agree": 5, "disagree": 1}}, "r²SCAN against r²SCAN+rVV10": {"on_each_member's_sign": {"agree": 4, "disagree": 0}, "on_each_pair's_order": {"agree": 6, "disagree": 0}, "mean_difference": -0.065, "mean_absolute_difference_as_percent_of_the_mean_size": 6.5, "mean_absolute_difference_in_changes_between_members_as_percent_of_their_mean_size": 10.4}, "PBEsol against r²SCAN+rVV10": {"on_each_member's_sign": {"agree": 4, "disagree": 0}, "on_each_pair's_order": {"agree": 5, "disagree": 0, "too_close_to_tell": 1}, "mean_difference": 0.103, "mean_absolute_difference_as_percent_of_the_mean_size": 10.3, "mean_absolute_difference_in_changes_between_members_as_percent_of_their_mean_size": 17.5}, "LDA against r²SCAN+rVV10": {"on_each_member's_sign": {"agree": 4, "disagree": 0}, "on_each_pair's_order": {"agree": 5, "disagree": 1}, "mean_difference": 0.17, "mean_absolute_difference_as_percent_of_the_mean_size": 17.1, "mean_absolute_difference_in_changes_between_members_as_percent_of_their_mean_size": 18.2}}}, {"quantity": "the wurtzite phase's d33 with its plane clamped, in pm/V", "methods_and_checks": ["DFT, for one domain at 0 K, from structures that the learned potential PET-MAD proposed. Each functional has its own relaxations. Against measurements, the constants d of stress-free cells in r²SCAN+rVV10 had errors of −22 to +28% (9 values) in AlN and its alloys."], "members": [{"member": "n = 0 (Al48N48)", "r²SCAN+rVV10": 2.65, "r²SCAN": 2.56, "PBEsol": 3.0, "LDA": 3.0}, {"member": "n = 4 (Al44La4N48)", "r²SCAN+rVV10": 3.07, "r²SCAN": 2.96, "PBEsol": 3.56, "LDA": 3.58}, {"member": "n = 8 (Al40La8N48)", "r²SCAN+rVV10": 2.61, "r²SCAN": 2.45, "PBEsol": 3.25, "LDA": 3.28}, {"member": "n = 16 (Al32La16N48)", "r²SCAN+rVV10": 3.1, "r²SCAN": 2.79, "PBEsol": 3.69, "LDA": 3.8}], "agreement": {"margin": 0.05, "all methods": {"on_each_member's_sign": {"agree": 4, "disagree": 0}, "on_each_pair's_order": {"agree": 4, "disagree": 2}}, "r²SCAN against r²SCAN+rVV10": {"on_each_member's_sign": {"agree": 4, "disagree": 0}, "on_each_pair's_order": {"agree": 4, "disagree": 0, "too_close_to_tell": 2}, "mean_difference": -0.167, "mean_absolute_difference_as_percent_of_the_mean_size": 5.9, "mean_absolute_difference_in_changes_between_members_as_percent_of_their_mean_size": 37.6}, "PBEsol against r²SCAN+rVV10": {"on_each_member's_sign": {"agree": 4, "disagree": 0}, "on_each_pair's_order": {"agree": 4, "disagree": 0, "too_close_to_tell": 2}, "mean_difference": 0.518, "mean_absolute_difference_as_percent_of_the_mean_size": 18.1, "mean_absolute_difference_in_changes_between_members_as_percent_of_their_mean_size": 51.3}, "LDA against r²SCAN+rVV10": {"on_each_member's_sign": {"agree": 4, "disagree": 0}, "on_each_pair's_order": {"agree": 4, "disagree": 0, "too_close_to_tell": 2}, "mean_difference": 0.557, "mean_absolute_difference_as_percent_of_the_mean_size": 19.5, "mean_absolute_difference_in_changes_between_members_as_percent_of_their_mean_size": 64.0}}}, {"quantity": "the wurtzite phase's thickness coupling kt², in %", "methods_and_checks": ["DFT, for one domain at 0 K, from structures that the learned potential PET-MAD proposed. Each functional has its own relaxations. Against measurements, the coupling of stress-free cells in r²SCAN+rVV10 had errors of −4 to +94% (7 values) in AlN and its alloys."], "members": [{"member": "n = 0 (Al48N48)", "r²SCAN+rVV10": 3.9, "r²SCAN": 3.6, "PBEsol": 4.3, "LDA": 4.6}, {"member": "n = 4 (Al44La4N48)", "r²SCAN+rVV10": 3.5, "r²SCAN": 3.3, "PBEsol": 4.1, "LDA": 4.4}, {"member": "n = 8 (Al40La8N48)", "r²SCAN+rVV10": 2.0, "r²SCAN": 1.7, "PBEsol": 2.6, "LDA": 2.9}, {"member": "n = 16 (Al32La16N48)", "r²SCAN+rVV10": 1.5, "r²SCAN": 1.2, "PBEsol": 1.9, "LDA": 2.2}], "agreement": {"margin": 0.15, "all methods": {"on_each_member's_sign": {"agree": 4, "disagree": 0}, "on_each_pair's_order": {"agree": 6, "disagree": 0}}, "r²SCAN against r²SCAN+rVV10": {"on_each_member's_sign": {"agree": 4, "disagree": 0}, "on_each_pair's_order": {"agree": 6, "disagree": 0}, "mean_difference": -0.275, "mean_absolute_difference_as_percent_of_the_mean_size": 10.1, "mean_absolute_difference_in_changes_between_members_as_percent_of_their_mean_size": 3.4}, "PBEsol against r²SCAN+rVV10": {"on_each_member's_sign": {"agree": 4, "disagree": 0}, "on_each_pair's_order": {"agree": 6, "disagree": 0}, "mean_difference": 0.5, "mean_absolute_difference_as_percent_of_the_mean_size": 18.3, "mean_absolute_difference_in_changes_between_members_as_percent_of_their_mean_size": 9.2}, "LDA against r²SCAN+rVV10": {"on_each_member's_sign": {"agree": 4, "disagree": 0}, "on_each_pair's_order": {"agree": 6, "disagree": 0}, "mean_difference": 0.8, "mean_absolute_difference_as_percent_of_the_mean_size": 29.4, "mean_absolute_difference_in_changes_between_members_as_percent_of_their_mean_size": 9.2}}}, {"quantity": "the wurtzite phase's C33, in GPa", "methods_and_checks": ["DFT, for one domain at 0 K, from structures that the learned potential PET-MAD proposed. Each functional has its own relaxations. Against measurements, the stiffness of stress-free cells in r²SCAN+rVV10 had errors of −16 to +14% (19 values) in AlN and its alloys."], "members": [{"member": "n = 0 (Al48N48)", "r²SCAN+rVV10": 444.0, "r²SCAN": 443.0, "PBEsol": 412.0, "LDA": 432.0}, {"member": "n = 4 (Al44La4N48)", "r²SCAN+rVV10": 378.0, "r²SCAN": 377.0, "PBEsol": 351.0, "LDA": 368.0}, {"member": "n = 8 (Al40La8N48)", "r²SCAN+rVV10": 339.0, "r²SCAN": 336.0, "PBEsol": 314.0, "LDA": 331.0}, {"member": "n = 16 (Al32La16N48)", "r²SCAN+rVV10": 244.0, "r²SCAN": 236.0, "PBEsol": 239.0, "LDA": 253.0}], "agreement": {"margin": 1.5, "all methods": {"on_each_member's_sign": {"agree": 4, "disagree": 0}, "on_each_pair's_order": {"agree": 6, "disagree": 0}}, "r²SCAN against r²SCAN+rVV10": {"on_each_member's_sign": {"agree": 4, "disagree": 0}, "on_each_pair's_order": {"agree": 6, "disagree": 0}, "mean_difference": -3.25, "mean_absolute_difference_as_percent_of_the_mean_size": 0.9, "mean_absolute_difference_in_changes_between_members_as_percent_of_their_mean_size": 3.6}, "PBEsol against r²SCAN+rVV10": {"on_each_member's_sign": {"agree": 4, "disagree": 0}, "on_each_pair's_order": {"agree": 6, "disagree": 0}, "mean_difference": -22.2, "mean_absolute_difference_as_percent_of_the_mean_size": 6.3, "mean_absolute_difference_in_changes_between_members_as_percent_of_their_mean_size": 13.0}, "LDA against r²SCAN+rVV10": {"on_each_member's_sign": {"agree": 4, "disagree": 0}, "on_each_pair's_order": {"agree": 6, "disagree": 0}, "mean_difference": -5.25, "mean_absolute_difference_as_percent_of_the_mean_size": 2.8, "mean_absolute_difference_in_changes_between_members_as_percent_of_their_mean_size": 10.2}}}]}